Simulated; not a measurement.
{"formula": "Na2CaUCl8", "space_group": "P2/m", "property": "Bader charges", "method": {"name": "r²SCAN+U (U = 1 eV on uranium), with Bader's analysis of the density", "program": "our DFT code", "known_error": "In our tests on over 100 crystals, our DFT code's and VASP's mean charges of an element differed by 0.01 e in the median, and by about 0.3 e at most, in perchlorates, where our DFT code's match a calculation with all the electrons."}, "notes": ["Sites are numbered by element in the order of the structure's list, and are given only where an element's atoms differ by 0.05 e or more.", "A Bader charge is not an oxidation state: in a salt it's usually smaller, and in an alloy it also counts how the atoms share the space.", "Our own script averages the atoms' charges, and gives any maximum of the density on a bond between two like atoms of a non-metal or metalloid to those atoms.", "The values leave out spin–orbit coupling.", "The remaining notes are on the crystal's structure and ground state.", "The ground state's moments on uranium are the spins alone, without the orbital moments that spin–orbit coupling brings. The real moments on uranium, and their order, may be quite different, or they may vanish.", "In our tests on UO₂, CeO₂ and CeF₃, the gap in r²SCAN+U was about 1 to 3 eV too narrow (against the measured gaps in Chen and Kaltsoyannis, J. Phys. Chem. C 126, 11426, 2022; Lukens et al., Chemical Science, 2023; and Itoh et al., Journal of Luminescence, 2009).", "With spin–orbit coupling a gap in r²SCAN+U is usually too narrow, so it needn't be nearer the real one than the gap without.", "r²SCAN+U can choose the wrong magnetic order, or give one to a crystal that really has none."], "caution": "The crystal's structure or ground state is in some doubt; see the notes after the results.", "values": {"mean_charges_e": {"Na": 0.89, "Ca": 1.61, "U": 2.46, "Cl": -0.73}, "charges_of_unlike_sites_e": {"Cl1": -0.83, "Cl2": -0.69, "Cl3": -0.7}, "mean_basin_volumes_Å3": {"Na": 9.6, "Ca": 13.7, "U": 19.1, "Cl": 35.8}}, "structure": {"cell": {"a": 6.322, "b": 8.321, "c": 6.528, "beta": 92.77}, "sites": [["Na", "2i", 0, 0.2343, 0], ["Ca", "1g", 0.5, 0, 0.5], ["U", "1h", 0.5, 0.5, 0.5], ["Cl", "2m", 0.2336, 0, 0.1793], ["Cl", "2n", 0.2339, 0.5, 0.1799], ["Cl", "4o", 0.2777, 0.2649, 0.6608]], "relaxed_in": "r²SCAN+U (U = 1 eV on uranium)", "starting_structure": "a calculated one from the Alexandria database"}, "ground_state": {"method": "r²SCAN+U", "program": "our DFT code", "energy_above_hull_meV_per_atom": 32, "magnetic_order": "ferromagnetic", "kind_of_order_is_decided_in_this_method": false}, "notes_on_the_results": {"notes": ["The remaining notes are on the crystal's structure and ground state.", "The magnetic order is undecided, since the lowest states are too close to rank with confidence."]}, "run_times": {"this_property": ["Our DFT code, r²SCAN+U single point with Bader charges (12 atoms, 120 k-points, spin-polarised): 36 s on 16 vCPUs (Intel Xeon)."]}}